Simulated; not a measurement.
{"formula": "LaY2Ni", "space_group": "Pnma", "property": "plasma frequency and Fermi velocity", "method": {"name": "r²SCAN", "program": "The DFT code and BoltzTraP2 26.3.1", "known_error": "In our tests on 28 metals, its plasma frequencies missed the measured ones by 13% in the median and were mostly too high, most of all in the magnets Fe and FeSn, at 1.7 and 2.6 times the measured."}, "notes": ["BoltzTraP2 interpolated the bands from 581 irreducible k-points. The sums over the Fermi surface are at 300 K, without spin–orbit coupling. The plasma frequency is Drude's, unscreened. All electrons are taken to have one mean free path λ, which isn't calculated. Correlations that make electrons heavier are left out.", "These are the figures of the magnetic order that is given, and can change much with that order."], "caution": "The crystal's structure or ground state is in some doubt; see the notes after the results.", "values": {"plasma_frequency_eV": 1.43, "rms_fermi_velocity_1e5_m_per_s": 1.92, "resistivity_times_mean_free_path_1e-16_ohm_m2": 50.7, "lowest_plasma_frequency_eV": 1.33, "highest_plasma_frequency_eV": 1.52, "resistivity_times_mean_free_path_along_best_axis_1e-16_ohm_m2": 47.2, "resistivity_times_mean_free_path_along_worst_axis_1e-16_ohm_m2": 58.1, "spin_polarisation_of_current_percent": -3}, "structure": {"cell": {"a": 6.968, "b": 10.008, "c": 6.451}, "sites": [["La", "4c", 0.0486, 0.25, 0.1401], ["Y", "8d", 0.1636, 0.0691, 0.6789], ["Ni", "4c", 0.3784, 0.25, 0.9403]], "relaxed_in": "r²SCAN", "starting_structure": "a calculated one from the Alexandria database"}, "ground_state": {"method": "r²SCAN", "program": "dft", "energy_above_hull_meV_per_atom": 7, "magnetic_order": "ferromagnetic"}, "notes_on_the_results": {"notes": ["The plasma frequency is 1.52 eV along c, 1.45 along b and 1.33 along a, with a root mean square of 1.43.", "The resistivity times λ is 47.2 × 10⁻¹⁶ Ω m² along c, 48.2 along b and 58.1 along a, with a harmonic mean of 50.7.", "The mean plasma frequency is 1.00 eV for the majority spin and 1.03 eV for the minority spin, which add in squares. In these sums the two spins have 0.43 and 0.17 states per eV and atom, with root-mean-square velocities of 1.58 and 2.58 × 10⁵ m/s. With one relaxation time, the current's spin polarisation is 3%, in favour of the minority spin.", "The remaining notes are on the crystal's structure and ground state.", "DFT often gives a metal weak moments that the real one lacks, so this one's may not be real."]}, "run_times": {"this_property": ["r²SCAN single point with band energies, 8 runs (16 atoms, 192 k-points, spin-polarised): from 68 s (bands at 42 k-points) to 1.9 min (bands at 320 k-points) on 16 vCPUs (AMD EPYC), summing to 12 min.", "BoltzTraP2, band interpolation and Boltzmann transport, 4 runs (16 atoms): from 4 s (22 bands, 42 irreducible k-points) to 6 s (25 bands, 581 irreducible k-points) on 4 vCPUs (AMD EPYC), summing to 18 s.", "Together these used 3.3 vCPU-hours."]}}